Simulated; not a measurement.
{"formula": "ZrFe5P3", "space_group": "Pnma", "property": "orbital make-up of the electronic states", "method": {"name": "r²SCAN, with Löwdin's projections of the states", "program": "our DFT code", "known_error": "In our tests on 61 crystals, our DFT code and VASP agreed within 0.05 eV on a centre and 1 point on a share nine times in ten, but another choice of orbitals often changes a share by 10 to 60% of itself, and typically moves a centre by 0.1 eV, or by 0.3 for an early metal's d and 0.7 for a metal's p."}, "notes": ["Our DFT code projects the states on free atoms' orbitals, made orthogonal by Löwdin's method, and our own script averages over energy, so counts and shares are approximate.", "A shell's centre is the mean energy of the middle 80% of its filled states, over all its element's atoms, and its marks are the means around their 10% and 90% points. Its count includes its share of the bonds, so a formally empty shell has one too.", "Energies are from the Fermi level, and states are counted down to −12 eV, or −17 for Zr 4d and P 3p. A shell may have gaps between its marks, so its centre is a mean and needn't be a level. Weight in a distant band can pull a mark far out, and the centre too.", "Densities of states are of both spins, and are converged to about 5%, except beside narrow peaks and in dips. Those at the Fermi level are averaged over about 0.1 eV, so beside a steep edge they take in its tail.", "The rest of the states lies in shells that aren't named, such as most elements' outer s, or in no orbital, as between the atoms. Most metals' empty p shells aren't projected on, so their neighbours' counts and shares take in part of that weight.", "The remaining notes are on the crystal's structure and ground state.", "r²SCAN puts the magnetic metals Cr, Fe and Co too low in energy beside many of their compounds, so one that has been made can seem unstable, most of all where that element is among its competing phases.", "r²SCAN can give a metal moments that are too large, or that the real one lacks, and can choose the wrong order."], "caution": "The crystal's structure or ground state is in some doubt; see the notes after the results.", "structure": {"cell": {"a": 11.786, "b": 3.591, "c": 10.334}, "sites": [["Zr", "4c", 0.2032, 0.25, 0.076], ["Fe", "4c", 0.1782, 0.25, 0.7777], ["Fe", "4c", 0.2033, 0.25, 0.3691], ["Fe", "4c", 0.4303, 0.25, 0.961], ["Fe", "4c", 0.4899, 0.25, 0.5934], ["Fe", "4c", 0.4857, 0.25, 0.2057], ["P", "4c", 0.1158, 0.25, 0.5698], ["P", "4c", 0.3745, 0.25, 0.7592], ["P", "4c", 0.3957, 0.25, 0.4066]], "relaxed_in": "r²SCAN", "starting_structure": "a calculated one from the Materials Cloud three-dimensional crystals database, as copied in the data set Massive Atomic Diversity"}, "values": {"filled_shells": {"Zr 4d": {"electrons_per_atom": 3.3, "centre_eV": -3.18, "lower_mark_eV": -8.4, "upper_mark_eV": -0.6}, "Fe 3d": {"electrons_per_atom": 6.9, "centre_eV": -2.65, "lower_mark_eV": -5.3, "upper_mark_eV": -0.7}, "P 3p": {"electrons_per_atom": 3.8, "centre_eV": -5.56, "lower_mark_eV": -7.4, "upper_mark_eV": -2.7}}, "states_at_the_fermi_level_per_eV_per_atom": 0.41, "mean_states_per_eV_per_atom_in_ranges_from_the_fermi_level": {"−1.5 to 0 eV": 0.8, "−0.3 to 0 eV": 0.5, "0 to 0.3 eV": 0.62, "0 to 1.5 eV": 0.78}, "shares_at_the_fermi_level_percent": {"Fe 3d": 78, "Zr 4d": 10, "P 3p": 6, "the rest": 6}, "states_at_the_fermi_level_per_eV_per_atom_of_its_element": {"Zr 4d": 0.39, "Fe 3d": 0.58, "P 3p": 0.069}}, "ground_state": {"method": "r²SCAN", "program": "our DFT code", "energy_above_hull_meV_per_atom": 15, "magnetic_order": "antiferromagnetic"}, "notes_on_the_results": {"notes": ["Within 1.5 eV of the Fermi level the density of states, per eV and atom and averaged over about 0.1 eV, is highest (1.00) at −1.10 eV. Within 1.5 eV of the Fermi level it is lowest (0.41) at −0.05 eV.", "The remaining notes are on the crystal's structure and ground state.", "The crystal lies 15 meV per atom above another structure of this formula, one from our own calculations in space group P2_1/m.", "In its magnetic order, a distortion shifts atoms by up to 0.06 Å, which is averaged out in the structure that is given."]}, "run_times": {"this_property": ["Our DFT code, r²SCAN single point with density of states (36 atoms, 120 k-points, 756-point k-mesh for the density of states, spin-polarised): 21 min on 16 vCPUs (AMD EPYC)."]}}